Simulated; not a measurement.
{"formula": "P", "space_group": "P2/m", "property": "infrared spectrum", "method": {"name": "r²SCAN+rVV10, from the harmonic vibrations at Γ and the Born charges, with the response to a field in r²SCAN", "program": "dft", "known_error": "In our tests of r²SCAN on 200 measured infrared and Raman lines of 41 crystals, half of the frequencies were within 1.6% and nine in ten within 7%, soft ones worst, but no intensity was compared with a measurement."}, "notes": ["Only a few kinds of bond are examined in naming a mode's motion, so it may also stretch others."], "caution": "Some of these results are doubtful; see the notes after them.", "structure": {"cell": {"a": 4.509, "b": 3.294, "c": 5.604, "beta": 103.94}, "sites": [["P", "2m", 0.0298, 0, 0.306], ["P", "2n", 0.3572, 0.5, 0.3055]], "relaxed_in": "r²SCAN+rVV10", "starting_structure": "a calculated one from the Alexandria database"}, "values": {"infrared_active_lines": 3, "strongest_line_cm-1": null}, "ground_state": {"method": "r²SCAN+rVV10", "program": "dft", "energy_above_hull_meV_per_atom": 14, "magnetic_order": "none"}, "notes_on_the_results": {"notes": ["In r²SCAN+rVV10 the gap is only 0.11 eV, under the 0.3 eV that we ask of an infrared spectrum. So the spectrum's numbers are only as calculated, and none but the number of lines counts as a value.", "By symmetry, the optical modes are 4Ag + 2Bg, seen in Raman spectra alone; and Au + 2Bu, seen in infrared spectra alone.", "The lines are at their harmonic, transverse frequencies. Stability away from Γ wasn't calculated. Intensities are areas, averaged over directions and for a mole of the formula as it's written. A relative one has the largest as 100, and is null where symmetry forbids the line. Brackets give the direction of the field that is absorbed.", "The remaining notes are on the crystal's structure and ground state.", "The crystal lies 14 meV per atom above another structure of this formula, in space group P2/c.", "In r²SCAN+rVV10, a gap as narrow as this crystal's is often half the real one, or less."]}, "run_times": {"this_property": ["r²SCAN+rVV10 finite-difference Γ-point phonons with their ground state (4 atoms, 480 k-points): 20 s on 16 vCPUs (Intel Xeon).", "r²SCAN DFPT permittivity and Born charges with their ground state (4 atoms, 480 k-points, further k-points of its own for the field's response): 50 s on 16 vCPUs (Intel Xeon).", "Together these used 19 vCPU-minutes."]}}